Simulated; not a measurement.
{"title": "SiH₄(g) → SiH₃* + H*, at the two atoms of one dimer (bare Si and bare Si) on Si(001)-2×1, with one Sn atom in the nearest like top site that isn't bonded to the site", "sort": "dissociative adsorption", "process": "epitaxy on Si from the vapour, or its doping, pretreatment or contamination", "equation": "SiH₄(g) → SiH₃* + H*", "surface": "Si(001)-2×1, with one Sn atom in the nearest like top site that isn't bonded to the site: rows of dimers, eight to a cell. It is clean. The site is the two atoms of one dimer (Si and Si), which are bare. In the equation, * marks a group on the surface.", "molecules": ["silane"], "series": [{"series": "dissociative adsorption, as a guest atom changes (reaction: SiH₄(g) → SiH₃* + H*; crystal: Si; face: (001)-2×1; cover of the other sites: none; at the two atoms of one dimer (bare Si and bare Si))", "what_changes": "a guest atom", "here": "with one Sn atom in the nearest like top site that isn't bonded to the site"}, {"series": "dissociative adsorption, as the reaction changes (crystal: Si; face: (001)-2×1; cover of the other sites: none; a guest atom: with one Sn atom in the nearest like top site that isn't bonded to the site; at the two atoms of one dimer (bare Si and bare Si))", "what_changes": "the reaction", "here": "SiH₄(g) → SiH₃* + H*"}], "method": {"slab": "The slab has 7 atomic layers, and was built at the bulk's r²SCAN+rVV10 lattice constants. Its lowest two layers are held, as is the underside's ending of H. The top's reconstruction and cover were chosen, and weren't tested against others. For this record DFT relaxed all but the 64 held atoms of the slab's 144 (SnSi₁₁₁H₃₂), in a periodic cell of 15.37 by 15.37 Å at 90° (2.36 nm²) that is 25 Å high.", "dft": "Plane-wave PAW DFT in our DFT code, with a cutoff of 510 eV (around which the plane waves fade out), the single k-point (0.25, 0.25), Gaussian smearing of 0.02 eV and a dipole correction. Each gas is one molecule in a box, at the same cutoff. Structures were converged on r²SCAN+rVV10's own forces, to 0.03 eV/Å unless a doubt says otherwise, by our optimiser, in which a learned potential only chooses the next point. Each energy is then a single point with a search for lower electronic states, magnetic ones included. The values in HSE06-D3(BJ), rev-vdW-DF2 and RPBE are such single points on r²SCAN+rVV10's structures, and not those methods' own minima or saddles. RPBE has no dispersion term, so can put a state that dispersion binds, as it does a large adsorbed molecule, far too high.", "search": "Paths were searched with the potential PET-MAD (PET-MAD-S 1.6, learned from r²SCAN without spin), with D3(BJ) added. From 2 choices of reacting atoms it relaxed 200 poses with the bonds half made, tried to climb from 16 of them to saddles, and drove the bonds from 20 other starts, and found 14 paths, repeats included. Some of those tries were on this slab with its other bare atoms of group IV capped by H, since the potential can let them catch the fragments. A saddle from there was only a first guess on the bare slab. One of the lowest paths was then tried in DFT. Each saddle has a negative curvature in DFT, and was followed down on both sides. A lower path, or another reaction altogether, may exist. Any barrier between the gas and the path's start wasn't searched for in DFT.", "zero_point_terms": "They are harmonic, from the vibrations of 11 atoms at and around the reacting bonds, with all the others held. Each is for r²SCAN+rVV10's own states, and needn't suit a method whose value is between others.", "warnings": "The optimiser's points go through the program's interface for dynamics, which can warn of a trajectory's energy whenever the search jumps to an unrelated structure. A real change of electronic state at a given structure shows against its single point, and is then listed as a doubt."}, "known_errors": ["This sort of step missed our check against measurements. Against 3 measured activation energies of hydrides' and HCl's sticking on Si(001) and Ge(001), with zero-point terms added and the lowest of our mechanisms for each, r²SCAN+rVV10 was off by 0.33 eV on average (98% of their mean size), and too low in each. On the same structures the error was 0.26 eV (77%) in HSE06-D3(BJ), 0.21 eV (62%) in rev-vdW-DF2, 0.19 eV (57%) in RPBE. An apparent activation energy of sticking is only a rough measure of the saddle's energy from the gas.", "In 94 random steps of this kind, a second search with two to four times the tries found a path more than 0.1 eV lower, or one with no barrier, in 6, where barriers averaged 1.0 eV. Six slower ones hadn't ended, and neither search can find a mechanism that wasn't among its routes.", "On our structures, mostly of non-metals, VASP's single points repeated 133 of r²SCAN+rVV10's barriers to 0.008 eV on average (1% of their mean size), and 159 reaction energies to 0.012 eV (1%). A finer k-mesh moved such values by under 0.01 eV on average (under 1%), and by 0.17 eV at most.", "Energies are electronic ones, extrapolated to no smearing, with no zero-point, thermal or entropy terms and no spin–orbit coupling. They hold for this slab and coverage, and the slab's size wasn't varied for this case."], "reacting_bonds": {"site_and_mechanism": "SiH₃ goes to a surface Si atom and H to the other", "bonds_to_form": ["Si145–Si12", "H146–Si11"], "bonds_to_break": ["Si145–H146"]}, "outcome": "One saddle was found on the path.", "values": [{"quantity": "barrier", "definition": "The energy of the saddle less that of the path's start.", "eV": {"r²SCAN+rVV10": 0.24, "HSE06-D3(BJ)": 0.27, "rev-vdW-DF2": 0.31, "RPBE": 0.29}, "agreement": "The slab's 3 methods with dispersion span 0.07 eV, or 29% of r²SCAN+rVV10's value.", "zero_point_term_to_add_eV": {"r²SCAN+rVV10": -0.02}}, {"quantity": "saddle's energy from the gas", "definition": "The energy of the saddle less that of the reactants apart. It's negative where the saddle lies below the gas's level.", "eV": {"r²SCAN+rVV10": -0.13, "HSE06-D3(BJ)": -0.2, "rev-vdW-DF2": -0.01, "RPBE": 0.35}, "agreement": "The slab's 3 methods with dispersion agree on the sign, and span 0.19 eV, or 146% of r²SCAN+rVV10's value. RPBE, without dispersion, has the opposite sign to r²SCAN+rVV10.", "zero_point_term_to_add_eV": {"r²SCAN+rVV10": 0.02}}, {"quantity": "reverse barrier", "definition": "The energy of the saddle less that of the path's end.", "eV": {"r²SCAN+rVV10": 2.08, "HSE06-D3(BJ)": 2.07, "rev-vdW-DF2": 1.98, "RPBE": 1.98}, "agreement": "The slab's 3 methods with dispersion span 0.10 eV, or 5% of r²SCAN+rVV10's value.", "zero_point_term_to_add_eV": {"r²SCAN+rVV10": -0.04}}, {"quantity": "largest rise", "definition": "Each method's own largest rise from one state to a later one, between the reactants and the products, among the states that it calculated. In r²SCAN+rVV10 it's from the path's start to the saddle.", "eV": {"r²SCAN+rVV10": 0.24, "HSE06-D3(BJ)": 0.27, "rev-vdW-DF2": 0.31, "RPBE": 0.35}, "agreement": "The slab's 3 methods with dispersion span 0.07 eV, or 29% of r²SCAN+rVV10's value.", "zero_point_term_to_add_eV": {"r²SCAN+rVV10": -0.02}}, {"quantity": "adsorption energy", "definition": "The energy of the path's start less that of the reactants apart. It's negative where the gas binds, before it reacts. Only places near the reacting sites were searched.", "eV": {"r²SCAN+rVV10": -0.37, "HSE06-D3(BJ)": -0.48, "rev-vdW-DF2": -0.32, "RPBE": 0.06}, "agreement": "The slab's 3 methods with dispersion agree on the sign, and span 0.16 eV, or 43% of r²SCAN+rVV10's value. RPBE, without dispersion, has the opposite sign to r²SCAN+rVV10.", "zero_point_term_to_add_eV": {"r²SCAN+rVV10": 0.04}}, {"quantity": "reaction energy", "definition": "The energy of the path's end less that of the reactants apart. It's negative where the step releases energy. The product is the minimum in which this path ends, and may not be the lowest.", "eV": {"r²SCAN+rVV10": -2.21, "HSE06-D3(BJ)": -2.28, "rev-vdW-DF2": -1.99, "RPBE": -1.63}, "agreement": "The slab's 3 methods with dispersion agree on the sign, and span 0.29 eV, or 13% of r²SCAN+rVV10's value. RPBE, without dispersion, has the same sign as r²SCAN+rVV10.", "zero_point_term_to_add_eV": {"r²SCAN+rVV10": 0.06}}], "rate_constants": {"about": "log₁₀ of rates in s⁻¹ over one saddle at one site, by harmonic transition-state theory. Each takes its method's energies, and r²SCAN+rVV10's quantum vibrations of the atoms that the zero-point terms cover, with those under 50 cm⁻¹ raised to that. The spread is that of the methods with dispersion. It isn't the whole error, since tunnelling, other paths, anharmonic motion and the other atoms' entropy are left out. None is given where a barrier is too low for the theory, or from a molecule that the method binds by under 3kT. They haven't been checked against measurements, and aren't rates of growth or etching.", "tables": [{"of": "From the gas over the saddle. It's for a free site and an ideal gas at 1 Torr, and holds while adsorbed molecules mostly desorb again. None is given where they would mostly fill the site.", "rates": [{"celsius": 400, "log10_per_second": {"r²SCAN+rVV10": 3.4, "HSE06-D3(BJ)": 3.9, "rev-vdW-DF2": 2.5, "RPBE": -0.2}, "spread_in_decades": 1.4}, {"celsius": 600, "log10_per_second": {"r²SCAN+rVV10": 3.3, "HSE06-D3(BJ)": 3.7, "rev-vdW-DF2": 2.6, "RPBE": 0.5}, "spread_in_decades": 1.1}, {"celsius": 800, "log10_per_second": {"r²SCAN+rVV10": 3.3, "HSE06-D3(BJ)": 3.6, "rev-vdW-DF2": 2.8, "RPBE": 1.1}, "spread_in_decades": 0.8}, {"celsius": 1000, "log10_per_second": {"r²SCAN+rVV10": 3.4, "HSE06-D3(BJ)": 3.6, "rev-vdW-DF2": 2.9, "RPBE": 1.4}, "spread_in_decades": 0.7}]}, {"of": "From the path's start over the saddle. The molecule can desorb instead, so this doesn't rank gases by how readily they react.", "rates": [{"celsius": 400, "log10_per_second": {"r²SCAN+rVV10": 10.3, "HSE06-D3(BJ)": 10.0, "rev-vdW-DF2": 9.7, "RPBE": null}, "spread_in_decades": 0.6}, {"celsius": 600, "log10_per_second": {"r²SCAN+rVV10": 10.6, "HSE06-D3(BJ)": 10.4, "rev-vdW-DF2": 10.2, "RPBE": null}, "spread_in_decades": 0.4}, {"celsius": 800, "log10_per_second": {"r²SCAN+rVV10": 10.9, "HSE06-D3(BJ)": 10.7, "rev-vdW-DF2": 10.5, "RPBE": null}, "spread_in_decades": 0.4}, {"celsius": 1000, "log10_per_second": {"r²SCAN+rVV10": 11.0, "HSE06-D3(BJ)": 10.9, "rev-vdW-DF2": null, "RPBE": null}}]}, {"of": "Backwards from the path's end over the saddle.", "rates": [{"celsius": 400, "log10_per_second": {"r²SCAN+rVV10": -2.8, "HSE06-D3(BJ)": -2.8, "rev-vdW-DF2": -2.0, "RPBE": -2.1}, "spread_in_decades": 0.8}, {"celsius": 600, "log10_per_second": {"r²SCAN+rVV10": 0.7, "HSE06-D3(BJ)": 0.7, "rev-vdW-DF2": 1.3, "RPBE": 1.3}, "spread_in_decades": 0.6}, {"celsius": 800, "log10_per_second": {"r²SCAN+rVV10": 2.9, "HSE06-D3(BJ)": 2.9, "rev-vdW-DF2": 3.4, "RPBE": 3.4}, "spread_in_decades": 0.5}, {"celsius": 1000, "log10_per_second": {"r²SCAN+rVV10": 4.5, "HSE06-D3(BJ)": 4.5, "rev-vdW-DF2": 4.9, "RPBE": 4.8}, "spread_in_decades": 0.4}]}]}, "notes": ["HSE06-D3(BJ)'s values are less sure, since the program warned of the surface before the step, the path's start, the saddle and the path's end (dispersion reference change)."], "states": {"about": "All of these are r²SCAN+rVV10's, unless a key names another method. An atom's number is its place in the cell, and a bonded neighbour is any atom within about 1.3 times the sum of the covalent radii, which at a saddle can be a mere contact. Energies count from the surface before the step, with any arriving gas far away. An imaginary wavenumber is from DFT's curvature along a direction that the optimiser's model gave, so its size is a lower limit. Stiff vibrations are the harmonic ones above 1300 cm⁻¹, of the atoms around the reacting bonds alone. Bader's charges are left out where their basins were doubtful, and on a slab with covalent bonds between like atoms, where their signs can mislead. Löwdin's are on another scale, and are too positive by the electrons that their orbitals miss, as their mean shows. A slab's gap and edges are those of the whole thin slab at its k-points, surface states and underside included, so they aren't the material's own. Those points omit Γ, so they can overstate even the slab's gap, and serve only to compare states. Where a molecule has no bound empty level, its LUMO is a state of its box. The dipole is the whole cell's, and is positive where its positive end is on top.", "in_order": [{"state": "the surface before the step", "is": "a minimum", "bonded_neighbours_Å": {"Si11": "Si23 2.31, Si27 2.31, Si12 2.34", "Si12": "Si11 2.34, Si28 2.38, Si24 2.39"}, "loewdin_charges_e": {"Si11": 0.24, "Si12": -0.13, "mean of all atoms": 0.04}, "gap_eV": {"r²SCAN+rVV10": 0.61, "HSE06-D3(BJ)": 0.98}, "band_edges_from_the_vacuum_eV": {"r²SCAN+rVV10": {"highest_filled": -5.31, "lowest_empty": -4.7}, "HSE06-D3(BJ)": {"highest_filled": -5.47, "lowest_empty": -4.48}}, "dipole_e_Å": -0.27}, {"state": "the arriving gas", "is": "a molecule of SiH₄", "lengths_Å": {"Si145–H146": 1.48}, "stiff_vibrations_per_cm": [2237, 2242, 2243, 2244], "bonded_neighbours_Å": {"Si145": "H148 1.48, H147 1.48, H146 1.48, H149 1.48", "H146": "Si145 1.48"}, "loewdin_charges_e": {"Si145": 0.56, "H146": -0.08, "mean of all atoms": 0.05}, "homo_lumo_gap_eV": {"r²SCAN+rVV10": 8.81, "HSE06-D3(BJ)": 9.0}}, {"state": "the path's start", "is": "a minimum", "energy_eV": -0.37, "lengths_Å": {"Si145–Si12": 3.65, "H146–Si11": 1.82, "Si145–H146": 1.55}, "stiff_vibrations_per_cm": [1869, 2233, 2275, 2292], "bonded_neighbours_Å": {"Si11": "H146 1.82, Si23 2.33, Si27 2.33, Si12 2.40", "Si12": "Si28 2.39, Si11 2.40, Si24 2.40", "Si145": "H148 1.47, H147 1.47, H149 1.48, H146 1.55", "H146": "Si145 1.55, Si11 1.82"}, "loewdin_charges_e": {"Si11": 0.25, "Si12": -0.19, "Si145": 0.66, "H146": -0.09, "mean of all atoms": 0.04}, "gap_eV": {"r²SCAN+rVV10": 0.63, "HSE06-D3(BJ)": 1.0}, "dipole_e_Å": 0.09}, {"state": "the saddle", "is": "a saddle", "energy_eV": -0.13, "lengths_Å": {"Si145–Si12": 2.78, "H146–Si11": 1.61, "Si145–H146": 1.71}, "angles_deg": {"H146–Si145–Si12": 81, "Si145–H146–Si11": 117}, "imaginary_wavenumber_per_cm": 174, "stiff_vibrations_per_cm": [1696, 2129, 2204, 2243], "bonded_neighbours_Å": {"Si11": "H146 1.61, Si23 2.34, Si27 2.34, Si12 2.39, Si145 2.83", "Si12": "Si28 2.37, Si24 2.38, Si11 2.39, Si145 2.78", "Si145": "H148 1.48, H147 1.48, H149 1.50, H146 1.71, Si12 2.78, Si11 2.83", "H146": "Si11 1.61, Si145 1.71"}, "loewdin_charges_e": {"Si11": 0.22, "Si12": -0.16, "Si145": 0.62, "H146": -0.05, "mean of all atoms": 0.04}, "gap_eV": {"r²SCAN+rVV10": 0.63, "HSE06-D3(BJ)": 1.01}, "dipole_e_Å": -0.08}, {"state": "the path's end", "is": "a minimum", "energy_eV": -2.21, "lengths_Å": {"Si145–Si12": 2.34, "H146–Si11": 1.49, "Si145–H146": 3.99}, "stiff_vibrations_per_cm": [2150, 2188, 2206, 2216], "bonded_neighbours_Å": {"Si11": "H146 1.49, Si23 2.35, Si27 2.35, Si12 2.41", "Si12": "Si145 2.34, Si28 2.36, Si24 2.37, Si11 2.41", "Si145": "H148 1.48, H149 1.49, H147 1.49, Si12 2.34", "H146": "Si11 1.49"}, "loewdin_charges_e": {"Si11": 0.16, "Si12": 0.03, "Si145": 0.42, "H146": -0.04, "mean of all atoms": 0.04}, "gap_eV": {"r²SCAN+rVV10": 0.65, "HSE06-D3(BJ)": 1.03}, "dipole_e_Å": -0.2}]}, "structures": {"about": "Positions in Å of the reacting groups and the atoms that hold them, with the vacuum along +z. The slab is periodic in its plane, so two bonded atoms may be printed a cell apart. The minima and saddles are r²SCAN+rVV10's.", "the path's start": "Si11 8.61 7.71 14.63; Si12 10.92 7.69 15.28; Si23 7.77 5.70 13.80; Si24 11.45 5.87 13.81; Si27 7.81 9.72 13.77; Si28 11.42 9.50 13.80; Si145 8.17 7.83 17.68; H146 7.69 7.73 16.21; H147 8.92 6.59 17.97; H148 8.96 9.06 17.80; H149 6.88 7.90 18.41", "the saddle": "Si11 8.52 7.71 14.70; Si12 10.87 7.69 15.14; Si23 7.77 5.68 13.80; Si24 11.46 5.83 13.79; Si27 7.80 9.73 13.77; Si28 11.43 9.55 13.78; Si145 9.28 7.73 17.42; H146 8.05 7.73 16.24; H147 9.94 6.44 17.74; H148 9.96 9.00 17.72; H149 8.05 7.74 18.28", "the path's end": "Si11 8.35 7.70 14.96; Si12 10.76 7.68 14.99; Si23 7.78 5.74 13.82; Si24 11.45 5.79 13.74; Si27 7.81 9.67 13.79; Si28 11.42 9.58 13.74; Si145 11.78 7.67 17.09; H146 7.86 7.71 16.37; H147 13.26 7.66 16.89; H148 11.41 8.88 17.87; H149 11.40 6.45 17.84"}, "run_times": ["relaxations with the learned potential PET-MAD and D3(BJ) (144 atoms): 76 s on 8 vCPUs (AMD EPYC).", "r²SCAN+rVV10 relaxation in our DFT code, with the learned potential PET-MAD choosing the steps, 4 runs (144 to 149 atoms): 83 to 133 s each on 16 vCPUs (AMD EPYC).", "r²SCAN+rVV10 single point in our DFT code, with a search for lower electronic states, 7 runs (144 to 149 atoms): 183 to 277 s each on 16 vCPUs (AMD EPYC).", "search for the step's paths with the learned potential PET-MAD and D3(BJ), 2 runs (149 to 163 atoms): 1,757 to 6,793 s each on 16 vCPUs (AMD EPYC).", "r²SCAN+rVV10 relaxation of a molecule in our DFT code, with the learned potential PET-MAD choosing the steps (5 atoms): 19 s on 8 vCPUs (AMD EPYC).", "r²SCAN+rVV10 single point of a molecule in our DFT code, with a search for lower electronic states (5 atoms): 20 s on 8 vCPUs (AMD EPYC).", "r²SCAN+rVV10 search for saddles and their ends in our DFT code, with the learned potential PET-MAD choosing the steps (149 atoms): 505 s on 16 vCPUs (AMD EPYC).", "rev-vdW-DF2 single point of a molecule in our DFT code, with a search for lower electronic states (5 atoms): 10 s on 8 vCPUs (AMD EPYC).", "RPBE single point of a molecule in our DFT code, with a search for lower electronic states (5 atoms): 6 s on 8 vCPUs (AMD EPYC).", "HSE06-D3(BJ) single point of a molecule in our DFT code, with a search for lower electronic states (5 atoms): 15 s on 8 vCPUs (AMD EPYC).", "rev-vdW-DF2 single point in our DFT code, with a search for lower electronic states (144 atoms): 95 s on 16 vCPUs (AMD EPYC).", "RPBE single point in our DFT code, with a search for lower electronic states (144 atoms): 77 s on 16 vCPUs (AMD EPYC).", "HSE06-D3(BJ) single point in our DFT code, with a search for lower electronic states (144 atoms): 29 s on one H200.", "rev-vdW-DF2 single points on 3 structures in our DFT code, with a search for lower electronic states (149 atoms): 310 s on 16 vCPUs (AMD EPYC).", "RPBE single points on 3 structures in our DFT code, with a search for lower electronic states (149 atoms): 218 s on 16 vCPUs (AMD EPYC).", "HSE06-D3(BJ) single points on 3 structures in our DFT code, with a search for lower electronic states (149 atoms): 54 s on one H200.", "r²SCAN+rVV10 force constants by finite differences in our DFT code, 4 runs (144 to 149 atoms): 475 to 1,022 s each on 16 vCPUs (AMD EPYC).", "r²SCAN+rVV10 force constants by finite differences in our DFT code (5 atoms): 48 s on 8 vCPUs (AMD EPYC)."]}